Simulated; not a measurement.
{"formula": "SrMg2WN4", "space_group": "Pmn2_1", "property": "spin–orbit splittings at the band edges", "method": {"name": "r²SCAN with spin–orbit coupling", "program": "dft", "known_error": "In our tests on 11 semiconductors with no atom heavier than tellurium, r²SCAN's split-off energies were typically 5% under the measured ones (in Carrier and Wei, arXiv:cond-mat/0403409), while its gaps are usually too narrow, and its spin splittings have had only one test against measurement (Sakano et al., arXiv:1205.3005)."}, "notes": ["The bands, and so the gap, were made self-consistent with spin–orbit coupling, with no atom moved.", "Coordinates of k are in the reciprocal axes of the conventional cell.", "The remaining notes are on the crystal's structure and ground state.", "The gap in r²SCAN is typically 20 to 30% too narrow, by our tests."], "structure": {"cell": {"a": 7.481, "b": 5.738, "c": 5.477}, "sites": [["Sr", "2a", 0, 0.1852, 0], ["Mg", "4b", 0.2472, 0.3285, 0.4843], ["W", "2a", 0, 0.804, 0.477], ["N", "2a", 0, 0.1317, 0.5234], ["N", "2a", 0, 0.7573, 0.139], ["N", "4b", 0.2014, 0.6643, 0.6108]], "relaxed_in": "r²SCAN", "starting_structure": "a calculated one from the Alexandria database"}, "values": {"r²SCAN_gap_without_the_coupling_eV": 3.27, "r²SCAN_gap_with_the_coupling_eV": 3.28, "valence_top_at": "near k = (0, 0.5, 0.33)", "conduction_bottom_at": "Γ", "valence_spin_splitting_meV": 0, "conduction_spin_splitting_meV": 0, "conduction_spin_splitting_coefficient_α_eV_Å": "under 0.05"}, "ground_state": {"method": "r²SCAN", "program": "dft", "energy_above_hull_meV_per_atom": 23, "magnetic_order": "none"}, "notes_on_the_results": {"notes": ["Without the coupling, neither edge is a threefold level that lies clear of the other bands, so no split-off energy is given.", "Spins at the valence edge: the band's two branches lie within 1 meV of each other. The edge lies 0.191 Å⁻¹ from the zone-boundary point k = (0, 0.5, 0.5), where time reversal makes them meet, and 69 meV higher than the band there. That is more than the splitting, so the edge has been moved by something else, and no linear coefficient describes it.", "Spins at the conduction edge: the band's two branches lie within 1 meV of each other. Near Γ they have no splitting that is linear in k, or one with a coefficient under 0.05 eV Å. The fit gives about 0.049, which is too small to be resolved here."]}, "run_times": {"this_property": ["r²SCAN+SOC single point with band energies (16 atoms, 36 k-points, with a search for the band edges over many further k-points): 47 s on 16 vCPUs (AMD EPYC)."]}}